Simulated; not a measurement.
{"formula": "Li2O2", "space_group": "P-6m2", "property": "effective masses", "method": {"name": "r²SCAN without spin–orbit coupling or phonons, as the bare bands' conductivity masses, averaged over each edge's carriers at 300 K", "program": "The DFT code and BoltzTraP2 26.3.1", "known_error": "In our tests against HSE06 with spin–orbit coupling, r²SCAN's mean masses were 8% off for the electrons of 12 semiconductors and 13% off for the holes of nine, which were mostly too light."}, "notes": ["A carrier's mass is the harmonic mean over directions.", "The distance to the next band is the least at one k-point, among the states within 0.1 eV of the edge.", "The remaining notes are on the crystal's structure and ground state.", "The gap in r²SCAN is typically 20 to 30% too narrow, by our tests."], "caution": "The crystal's structure or ground state is in some doubt; see the notes after the results.", "structure": {"cell": {"a": 3.096, "c": 3.94}, "sites": [["Li", "1a", 0, 0, 0], ["Li", "1d", "1/3", "2/3", 0.5], ["O", "2i", "2/3", "1/3", 0.1934]], "relaxed_in": "r²SCAN", "starting_structure": "a calculated one from the Alexandria database"}, "values": {"electron_mass_mₑ": 0.7, "electron_masses_by_direction_mₑ": {"in the ab plane": 4.3, "along c": 0.26}, "electron_density_of_states_mass_mₑ": 1.6, "effective_density_of_conduction_states_at_300_K_per_cm3": 5.1e+19, "conduction_bottom_at": "A", "distance_to_the_next_conduction_band_eV": 4.9, "hole_mass_mₑ": 2.7, "hole_masses_by_direction_mₑ": {"in the ab plane": 3.4, "along c": 1.9}, "hole_density_of_states_mass_mₑ": 4.4, "effective_density_of_valence_states_at_300_K_per_cm3": 2.3e+20, "valence_top_at": "Γ", "distance_to_the_next_valence_band_eV": 0.0}, "ground_state": {"method": "r²SCAN", "program": "dft", "energy_above_hull_meV_per_atom": 31, "magnetic_order": "none"}, "notes_on_the_results": {"notes": ["Two bands meet at the valence top.", "The remaining notes are on the crystal's structure and ground state.", "The crystal lies 31 meV per atom above another structure of this formula, one from the Materials Project in space group P6_3/mmc."]}, "run_times": {"this_property": ["r²SCAN single point with band energies, 5 runs (4 atoms, 384 k-points): from 2 s (bands at 126 k-points) to 5 s (bands at 320 k-points) on 4 vCPUs, summing to 17 s.", "BoltzTraP2, band interpolation and Boltzmann transport (4 atoms, 3 bands, 610 irreducible k-points): 21 s on 4 vCPUs (AMD EPYC).", "Together these used 2.5 vCPU-minutes."]}}